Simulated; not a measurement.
{"formula": "Mn9Au31", "space_group": "P4/m", "property": "plasma frequency and Fermi velocity", "method": {"name": "r²SCAN", "program": "The DFT code and BoltzTraP2 26.3.1", "known_error": "In our tests on 28 metals, its plasma frequencies missed the measured ones by 13% in the median and were mostly too high, most of all in the magnets Fe and FeSn, at 1.7 and 2.6 times the measured."}, "notes": ["These are the figures of the magnetic order that is given, and can change much with that order.", "The remaining notes are on the crystal's structure and ground state.", "r²SCAN can give a metal moments that are too large, or that the real one lacks, and can choose the wrong order."], "caution": "Some of these results are doubtful; see the notes after them.", "structure": {"cell": {"a": 12.986, "c": 4.034}, "sites": [["Mn", "1a", 0, 0, 0], ["Mn", "4j", 0.2975, 0.3981, 0], ["Mn", "4k", 0.0502, 0.6517, 0.5], ["Au", "1c", 0.5, 0.5, 0], ["Au", "2e", 0, 0.5, 0], ["Au", "4j", 0.0986, 0.3027, 0], ["Au", "4j", 0.0987, 0.7989, 0], ["Au", "4j", 0.1994, 0.5997, 0], ["Au", "4k", 0.048, 0.1491, 0.5], ["Au", "4k", 0.1503, 0.4506, 0.5], ["Au", "4k", 0.2532, 0.2518, 0.5], ["Au", "4k", 0.3509, 0.5479, 0.5]], "relaxed_in": "r²SCAN", "starting_structure": "a measured one from the Crystallography Open Database"}, "values": {"plasma_frequency_eV": null, "rms_fermi_velocity_1e5_m_per_s": null, "resistivity_times_mean_free_path_1e-16_ohm_m2": null}, "ground_state": {"method": "r²SCAN", "program": "dft", "energy_above_hull_meV_per_atom": 6, "magnetic_order": "antiferromagnetic"}, "notes_on_the_results": {"notes": ["The sums over the Fermi surface are at 300 K, without spin–orbit coupling. The plasma frequency is Drude's, unscreened. All electrons are taken to have one mean free path λ, which isn't calculated. Correlations that make electrons heavier are left out. The figures below failed a check, so they are only a guide, and aren't given as values.", "The plasma frequency is 2.62 eV in the ab plane and 3.81 along c, with a root mean square of 3.07. The root-mean-square velocity is 4.56 × 10⁵ m/s. On their own k-mesh, these sums have 0.30 states per eV and atom at the Fermi level.", "The resistivity times λ is 37.3 × 10⁻¹⁶ Ω m² in the ab plane and 16.0 along c, with a harmonic mean of 25.9.", "These figures aren't quite converged: between the two densest k-meshes that were used, the lowest, the middle and the highest plasma frequency differ by 0.17, 0.17 and 0.06 eV, and their root mean square by 4%.", "These figures fail our check of the slopes at some points, where the interpolated ones are about 13% too shallow.", "The remaining notes are on the crystal's structure and ground state.", "Its volume ends 7% larger than in the measured structure from which it began, which is beyond the usual error."]}, "run_times": {"this_property": ["r²SCAN single point with band energies, 49 runs (80 atoms, 64 k-points, spin-polarised): from 4.0 min (bands at 16 k-points) to 14 min (bands at 71 k-points) on 16 vCPUs, summing to 6.8 h.", "BoltzTraP2, band interpolation and Boltzmann transport, 6 runs (80 atoms): from 4 s (48 bands, 30 irreducible k-points) to 14 s (50 bands, 882 irreducible k-points) on 4 vCPUs (AMD EPYC), summing to 41 s.", "Together these used 109 vCPU-hours."]}}